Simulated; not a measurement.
{"formula": "TlInSn2Br6", "space_group": "R3", "property": "refractive index and optical absorption", "method": {"name": "r²SCAN+rVV10 by independent particles, moved to HSE06's gap, without excitons, local fields, phonons or spin–orbit coupling", "program": "dft", "known_error": "In our tests on 54 crystals with direct gaps over 1.2 eV, it missed the refractive index measured below the gap by 3% on average, while Abbe numbers were about a quarter too high, and absorption near the edge was often only half the measured."}, "notes": ["If p, d or f levels of Tl form a band edge, spin–orbit coupling mixes them, which can brighten a weak or forbidden transition, though not one that parity forbids.", "The onsets share the error of HSE06's gap. In our tests on 56 compounds of Tl, Pb or Bi, HSE06 without spin–orbit coupling missed the measured gap by 0.5 eV on average, and was usually too wide.", "If this is a halide perovskite, its gap with the coupling is far too narrow: in our tests by 0.5 eV with germanium, and in static cubic cells by 1.1 to 2.1 with tin and 1.5 with lead.", "Coordinates of k are in the reciprocal axes of the conventional cell.", "The remaining notes are on the crystal's structure and ground state.", "Without spin–orbit coupling, the gap in r²SCAN+rVV10 of a halide of Tl or Pb is typically about 10% too narrow.", "With spin–orbit coupling a gap in r²SCAN+rVV10 is usually too narrow, so it needn't be nearer the real one than the gap without."], "caution": "Some of these results are doubtful; see the notes after them.", "structure": {"cell": {"a": 8.492, "c": 16.383}, "sites": [["Tl", "3a", 0, 0, 0], ["In", "3a", 0, 0, 0.497], ["Sn", "3a", 0, 0, 0.2474], ["Sn", "3a", 0, 0, 0.7446], ["Br", "9b", 0.0588, 0.4216, 0.5123], ["Br", "9b", 0.0673, 0.6476, 0.0179]], "relaxed_in": "r²SCAN+rVV10", "starting_structure": "a calculated one from the Alexandria database"}, "values": {"refractive_index_at_long_wavelengths": 2.27, "electronic_permittivity": 5.15, "refractive_index_at_589_nm": 2.42, "refractive_index_at_589_nm_by_polarisation": {"across c": 2.43, "along c": 2.4}, "birefringence_at_long_wavelengths": 0.032, "birefringence_at_589_nm": 0.026, "abbe_number": 11, "onset_of_direct_absorption_at_1_per_μm_eV": 3.49, "onset_above_band_gap_eV": 0.19, "onset_of_direct_absorption_at_10_per_μm_eV": 3.63, "direct_absorption_at_589_nm_per_μm": 0, "efficiency_of_an_ideal_solar_cell_0.5_μm_thick_by_direct_absorption_percent": 1.2}, "ground_state": {"method": "r²SCAN+rVV10", "program": "dft", "energy_above_hull_meV_per_atom": 51, "magnetic_order": "none"}, "notes_on_the_results": {"notes": ["Every transition is moved up by 0.45 eV, which makes the least direct gap 3.49 eV, as in HSE06. The band gap in HSE06 is 3.30 eV, and without phonons nothing is absorbed between the two.", "The transition across r²SCAN+rVV10's least direct gap, at a point near k = (0.6, −0.58, 0.53), is weak: its Kane energy 2|p|²/m is 0.34 eV, as a mean over polarisations (0.32 across c and 0.37 along c). The first transition at that point whose mean Kane energy is 1 eV or more lies 0.29 eV higher.", "The polarisations' onsets lie close together: their spread, from where one reaches 1 per μm to where all do, is 0.01 eV.", "Up to 10 eV, the mean ε₂, smoothed by 0.1 eV, has peaks of 7.3 at 3.9 eV and 8.8 at 5.7 eV.", "Spin–orbit coupling, which is left out, narrows the least direct gap by 0.19 eV, and may move the onsets by as much.", "The remaining notes are on the crystal's structure and ground state.", "The crystal's relaxation moved far from the starting structure."]}, "run_times": {"this_property": ["HSE06 single point with band energies (10 atoms, 3×3×3 k-mesh, bands at 5 k-points): 44 s on 16 vCPUs (Intel Xeon).", "r²SCAN+rVV10 single point with independent-particle optics (10 atoms, 4×4×4 k-mesh, 107 bands, k·p interpolation between the k-points): 38 s on 4 vCPUs (AMD EPYC).", "r²SCAN+rVV10 single point with independent-particle optics (10 atoms, 4×4×4 k-mesh, 1 k-point for the optics, 24 empty bands): 25 s on 4 vCPUs (AMD EPYC).", "Together these used 16 vCPU-minutes."]}}